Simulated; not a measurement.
{"fragment": "cyclo[C(CH2CH3)CH2CH2CHCH]", "formula": "C7H11", "face": "Mo(110)", "about": "Part of a network of reactions for the thermal atomic layer deposition of Mo on itself. The slab was cut from the crystal at rev-vdW-DF2's lattice (a = 3.149 Å), and is 6.7 Å thick, with its lowest 50% of atoms held. In rev-vdW-DF2's tests of this slab with Cl, CO and an adatom, a finer k-mesh than the energies' moved an energy of adsorption by up to 0.03 eV (1.5%), a wider cell (where the site was the same) by 0.02 eV (0.8%), and more held layers by 0.02 eV (0.9%), where the percentages are of those energies' mean size. ", "method": "Plane-wave PAW DFT. rev-vdW-DF2 made the structures and vibrations, from starts that learned potentials proposed, and r²SCAN+rVV10, optB88-vdW and RPBE are single points on those structures. optB88-vdW is close kin to rev-vdW-DF2, so their agreement shows little, and RPBE has no dispersion, so it binds large fragments too weakly. A star marks what is adsorbed. Each fragment is alone in its cell on a clean face, where a film that grows is crowded and rough. Energies are electronic, with no zero-point energy unless they say so. The slab is Mo64, with its lowest 32 atoms held, in a cell of 1.12 nm² by 25 Å, with a dipole correction. Its k-mesh is 2×2 shifted for structures and 3×3 for energies, which are extrapolated from a Gaussian smearing of 0.2 eV. Each energy had a search for lower electronic states. rev-vdW-DF2's also tested for a magnet, and the other methods have spin only where it found one. Free molecules and solids were relaxed in rev-vdW-DF2 too, in cells and meshes of their own, and each method has one cutoff for them and the slab. Atoms count as bonded within 1.22 times the sum of their covalent radii plus 0.1 Å, and hollows of different stacking aren't told apart. Wavenumbers are with the slab held still, so by the reduced mass the stretch of a bond to one of its atoms is too low, by up to about half where that atom is much the lighter.", "search": "The learned potential PET-MAD relaxed 112 starts, which were made by docking it at random sites. It then tried 96 changes to the lowest. Another learned potential relaxed 144 more starts. DFT relaxed 5 of the proposed structures.", "known_errors": ["Against 9 binding energies of H, O and small molecules on Ru, Rh and Ir, derived from measurements, the mean absolute error was 0.33 eV (29% of the mean size) in rev-vdW-DF2, 0.49 (43%) in r²SCAN+rVV10, 0.33 (29%) in optB88-vdW and 0.29 (25%) in RPBE. In rev-vdW-DF2, all of them were too strong. RPBE's error is mostly that of NH₃ and two alkanes, which it binds too weakly or not at all. In rev-vdW-DF2, 7 differences between them of over 0.2 eV (0.61 on average) were 25% off, and 100% had the right sign. So rev-vdW-DF2 missed our pass mark (0.2 eV and 25%, with differences under 50% off and 85% right in sign). Trends between faces are barely tested. No measured case had a halogen, a precursor or a large ligand, or was on Mo or a compound.", "A random 75 early fragments were searched again, about three times as hard and from another seed. In rev-vdW-DF2 that found a state over 0.1 eV lower (3% of a mean formation energy) in 6 of them, by at most 0.8 eV. The larger ones among them had had about 50 to 65 starts on PET-MAD, where later ones have 112."], "first_starts_that_became_something_else_on_PET-MAD": {"cyclo[C(CH2CH3)CH2CH2CCH]* + H*": 6, "cyclo[C(CH2CH3)CCCH2CH2]* + 2 H*": 6, "cyclo[C(CH2CH3)CCHCH2CH2]* + H*": 2}, "formation_energy_eV": {"reaction": "7 CH4(g) → cyclo[C(CH2CH3)CH2CH2CHCH]* + 8.5 H2(g)", "rev-vdW-DF2": 4.36, "r²SCAN+rVV10": 4.91, "optB88-vdW": 4.49, "RPBE": 7.08, "range": "2.72 eV, 52% of their mean size (0.55 eV without RPBE)", "signs": "agree"}, "in_rev-vdW-DF2": {"bonded": "C to 1 Mo (×2); C to 2 Mo (×2); H to 1 Mo", "bonds_to_the_slab_Å": {"C8–Mo(s)": [2.26], "C9–Mo(s)": [2.23, 2.49], "C11–Mo(s)": [2.29, 2.4], "C13–Mo(s)": [2.54], "H15–Mo(s)": [2.01]}, "own_bonds_Å": {"C1–C5": 1.52, "C5–C8": 1.51, "C8–C9": 1.48, "C9–C11": 1.51, "C11–C13": 1.52, "C13–H15": 1.17, "C8–C16": 1.53, "C13–C16": 1.54}, "bader_charge_e": -0.93, "bader_charges_e": {"C1": 0.03, "C5": 0.05, "C8": -0.18, "C9": -0.34, "C11": -0.36, "C13": -0.03, "C16": 0.05}, "work_function_eV": {"clean": 4.84, "with_it": 3.91}, "d_band_centre_of_the_bonded_atoms_when_clean_eV": -0.21, "largest_move_of_a_slab_atom_Å": 0.13, "wavenumbers_cm-1": "70 84 121 132 171 203 230 241 275 330 378 418 485 573 690 721 731 768 848 879 891 932 949 959 1004 1015 1026 1062 1118 1152 1160 1177 1196 1201 1235 1271 1297 1345 1377 1409 1423 1432 1535 2175 2700 2714 2731 2774 2841 2853 2932 2966 2973 3019", "poses_and_their_eV_above_it_on_the_structures_mesh": [["C to 1 Mo (×2); C to 2 Mo (×2); H to 1 Mo", 0.0], ["C to 1 Mo (×2); C to 2 Mo (×2); H to 1 Mo", 0.05], ["C to 2 Mo (×2); C to 1 Mo (×2); H to 1 Mo", 0.13]], "structure_Å": "C1 0.00 0.00 3.25; H2 0.61 -0.51 4.01; H3 -0.21 1.02 3.58; H4 0.66 0.08 2.35; C5 -1.28 -0.77 2.94; H6 -1.85 -0.89 3.89; H7 -1.96 -0.15 2.31; C8 -1.07 -2.13 2.33; C9 -2.23 -2.92 1.88; H10 -3.25 -2.68 2.27; C11 -1.79 -4.37 1.86; H12 -2.57 -5.10 2.20; C13 -0.48 -4.49 2.62; H14 -0.53 -5.25 3.41; H15 0.44 -4.88 2.01; C16 -0.15 -3.08 3.11; H17 0.92 -2.84 3.01; H18 -0.40 -3.00 4.19; Mo(s) -1.08 -2.30 0.07; Mo(s) -3.82 -2.32 0.06; Mo(s) -2.96 -4.99 -0.01; Mo(s) -0.24 -4.92 0.12"}, "run_times": ["a search for a fragment's poses with the learned potential PET-MAD (82 atoms): 466 s on 16 vCPUs (AMD EPYC).", "relaxations with a learned potential, and not DFT (82 atoms): 30 s on one shared H100.", "rev-vdW-DF2 relaxation of a slab, 6 runs (64 to 82 atoms): 29 to 253 s each on 16 vCPUs (AMD EPYC, Intel Xeon).", "rev-vdW-DF2 single point on a slab, with a search for lower electronic states, 3 runs (64 to 82 atoms): 20 to 668 s each on 16 vCPUs (AMD EPYC, Intel Xeon).", "r²SCAN+rVV10 single point on a slab, with a search for lower electronic states, 2 runs (64 to 82 atoms): 166 to 185 s each on 16 vCPUs (AMD EPYC).", "optB88-vdW single point on a slab, with a search for lower electronic states, 2 runs (64 to 82 atoms): 41 to 66 s each on 16 vCPUs (AMD EPYC).", "RPBE single point on a slab, with a search for lower electronic states, 2 runs (64 to 82 atoms): 45 to 71 s each on 16 vCPUs (AMD EPYC, Intel Xeon).", "rev-vdW-DF2 force constants of an adsorbate by finite differences in the DFT code, 3 runs (82 atoms): 792 to 1,714 s each on 16 vCPUs (AMD EPYC, Intel Xeon)."]}